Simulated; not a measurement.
{"formula": "Ti6PdSn2", "space_group": "P-62m", "property": "plasma frequency and Fermi velocity", "method": {"name": "r²SCAN", "program": "The DFT code and BoltzTraP2 26.3.1", "known_error": "In our tests on 28 metals, its plasma frequencies missed the measured ones by 13% in the median and were mostly too high, most of all in the magnets Fe and FeSn, at 1.7 and 2.6 times the measured."}, "notes": ["BoltzTraP2 interpolated the bands from 1976 irreducible k-points. The sums over the Fermi surface are at 300 K, without spin–orbit coupling. The plasma frequency is Drude's, unscreened. All electrons are taken to have one mean free path λ, which isn't calculated. Correlations that make electrons heavier are left out.", "These are the figures of the magnetic order that is given, and can change much with that order.", "The remaining notes are on the crystal's structure and ground state.", "r²SCAN can give a metal moments that are too large, or that the real one lacks, and can choose the wrong order."], "caution": "The crystal's structure or ground state is in some doubt; see the notes after the results.", "values": {"plasma_frequency_eV": 2.01, "rms_fermi_velocity_1e5_m_per_s": 2.02, "resistivity_times_mean_free_path_1e-16_ohm_m2": 28.3, "lowest_plasma_frequency_eV": 1.1, "highest_plasma_frequency_eV": 3.11, "resistivity_times_mean_free_path_along_best_axis_1e-16_ohm_m2": 12.8, "resistivity_times_mean_free_path_along_worst_axis_1e-16_ohm_m2": 71.4}, "structure": {"cell": {"a": 7.559, "c": 3.315}, "sites": [["Ti", "3f", 0.3918, 0, 0], ["Ti", "3g", 0.7427, 0, 0.5], ["Pd", "1a", 0, 0, 0], ["Sn", "2d", "1/3", "2/3", 0.5]], "relaxed_in": "r²SCAN", "starting_structure": "a calculated one from the Alexandria database"}, "ground_state": {"method": "r²SCAN", "program": "dft", "energy_above_hull_meV_per_atom": 63, "magnetic_order": "antiferromagnetic"}, "notes_on_the_results": {"notes": ["The plasma frequency is 1.10 eV in the ab plane and 3.11 along c, with a root mean square of 2.01. On their own k-mesh, these sums have 0.69 states per eV and atom at the Fermi level.", "The resistivity times λ is 71.4 × 10⁻¹⁶ Ω m² in the ab plane and 12.8 along c, with a harmonic mean of 28.3.", "The remaining notes are on the crystal's structure and ground state.", "In its magnetic order, a distortion strains the crystal by up to 0.2%, which is averaged out in the structure that is given."]}, "run_times": {"this_property": ["r²SCAN single point with band energies, 13 runs (18 atoms, 392 k-points, spin-polarised): from 2.1 min (bands at 47 k-points) to 7.5 min (bands at 494 k-points) on 16 vCPUs, summing to 54 min.", "BoltzTraP2, band interpolation and Boltzmann transport, 5 runs (18 atoms, 28 bands): from 4 s (47 irreducible k-points) to 30 s (1,976 irreducible k-points) on 4 vCPUs (AMD EPYC), summing to 52 s.", "Together these used 14 vCPU-hours."]}}